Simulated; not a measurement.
{"material": "amorphous SiO₂/largely crystalline HfO₂ with an oxide layer of 50% Be and 50% Ga", "family": "dipole layers between amorphous silica and largely crystalline hafnia", "design": {"dopant": "Be", "codopant": "Ga", "share": 50}, "added_cations_1e14_per_cm2": {"Be": 3.63, "Ga": 3.63}, "method": "Learned potentials made this structure. NEP89 quenched the two films, and PET-MAD relaxed them, and then, with every mass set to 25 u, melted the middle of the stack at 5000 K, held it at 3200 K for 4.5 ps, cooled it to 1400 K in 9 ps and then to 100 K, and relaxed it. r²SCAN at 500 eV (PAW, Γ point, dipole correction) then relaxed it for up to 12 steps, towards 0.12 eV/Å. Atoms tagged 0 stayed where the potentials put them, and those tagged 2 moved as one body. The undoped stacks' and crystalline oxides' values were calculated beforehand in the DFT code, with the same PAW files. A threshold shift is the vacuum step of a blank, which is the same stack with a layer of HfO₂, less this stack's.", "check_against_measurements": "This method missed its check: for six elements, differences between mean shifts were 0.32 V off, where 0.25 was allowed and predicting no change gives 0.44. That supports a large change's direction, and not its size. The other quantities are unchecked. No measured shift was compared for Be. No measured shift was compared for Ga.", "limits": "There is no silicon channel, gate metal or fixed charge, and the layer was put at the interface by hand. The potentials have no explicit long-range electrostatics. PET-MAD's energies favour large dipoles more than r²SCAN's do, so it probably exaggerates differences between layers. The slab's free faces can set its gap. The melt's height is fixed by an assumed volume for each oxide, which the added thickness mostly repeats.", "note": "This is one small glass. Its step scatters from glass to glass by 0.6 to 1.2 V, depending on the layer, so only the mean of many is a prediction. A state's shares are as the DFT code divides it among the atoms, and another division would give other shares.", "zero_of_the_shifts": "The blank only adds HfO₂ to HfO₂, which should shift nothing, yet its vacuum step lies 0.26 ± 0.05 V from that of the stack with no layer, for an unknown cause. So the zero of these shifts is unsure by about that much, and those from the blank were mostly more negative than the measured ones.", "threshold_shift_of_all_cells_V": {"mean": 0.03, "standard_error": 0.076, "cells": 126, "mean_from_the_stack_with_no_layer": 0.293}, "r2SCAN": {"vacuum_step_hafnia_less_silica_eV": -0.543, "slab_gap_eV": 3.152, "highest_filled_state_shares": {"O": 0.93, "Si": 0.0, "Hf": 0.04, "Ga": 0.03, "Be": 0.01}, "lowest_empty_state_shares": {"O": 0.53, "Si": 0.07, "Hf": 0.15, "Ga": 0.25, "Be": 0.0}, "threshold_shift_V": -0.723, "largest_force_left_eV_per_angstrom": 0.083, "dopants": {"Be": {"effective_coordination_number": 3.59, "oxygen_bond_angstrom": 1.606, "share_of_its_oxygens_on_Si": 0.5, "share_of_its_oxygens_on_Hf": 0.5}, "Ga": {"effective_coordination_number": 4.67, "oxygen_bond_angstrom": 1.899, "share_of_its_oxygens_on_Si": 0.56, "share_of_its_oxygens_on_Hf": 0.67}}, "Si_O_Si_bridges": 39, "oxygens_on_one_Si": 18, "O_O_bonds": 0}, "structure_from_the_learned_potentials": {"cell_angstrom": [10.5, 10.5, 28.0], "elements": "O O Si O O O O O O Si Si O Si Si Si O O O Si O O O Si O O O Si Si O O Si O O O Si O Si O O Si O O O O O Si O Si O Si Si O O Si Si Si O O O O O Si O O O O Si Si O O O O Hf O O Hf Hf O O Hf O O O Hf O O O O O O O O O Hf O O O Hf Hf O O Hf O Hf O O Hf O Hf O Hf O O O Hf O Hf Hf O O O O O Hf Hf O Hf Hf Hf Hf O O O O O O Hf O O O O Hf O O O O Ga O Ga Ga Be O O Be O O O Be O O Ga Be", "tags": "011110111000001011111011111000010110111000100010011000110110111011010101211221211111222112112222112221111222212121111222221121121111112211222222111111111111111111", "positions_angstrom": [[4.499, 5.243, 8.007], [2.035, 2.715, 9.659], [5.218, 3.318, 13.544], [5.695, 8.942, 11.526], [2.72, 6.553, 9.371], [5.368, 9.921, 7.837], [6.797, 4.096, 13.554], [10.038, 1.73, 11.552], [0.019, 6.692, 16.069], [0.792, 3.009, 8.658], [7.914, 2.068, 6.383], [8.447, 5.785, 8.517], [2.76, 0.124, 5.643], [0.438, 2.083, 5.873], [9.861, 8.006, 11.528], [2.792, 8.955, 5.23], [0.206, 6.92, 8.743], [5.74, 7.62, 13.906], [1.228, 6.48, 9.822], [6.965, 0.291, 14.658], [10.295, 9.532, 11.791], [0.823, 3.657, 5.488], [4.412, 8.276, 10.748], [6.04, 1.154, 9.855], [9.513, 0.505, 13.757], [7.689, 2.967, 10.854], [2.478, 3.788, 10.777], [3.788, 9.513, 8.03], [1.086, 4.467, 7.939], [6.609, 2.054, 5.378], [2.963, 7.455, 6.06], [8.875, 7.808, 10.325], [4.731, 3.863, 5.753], [1.303, 5.0, 10.752], [4.132, 5.797, 9.437], [4.02, 1.155, 5.224], [0.039, 5.27, 15.423], [3.496, 7.662, 11.962], [3.662, 2.076, 13.966], [8.201, 5.135, 7.06], [9.337, 1.757, 5.63], [6.716, 5.608, 6.491], [9.555, 4.343, 11.886], [8.079, 3.522, 7.087], [2.84, 0.066, 7.262], [6.01, 0.874, 8.253], [6.987, 6.615, 12.006], [5.057, 2.26, 5.911], [9.622, 5.495, 6.289], [9.295, 3.009, 10.923], [6.594, 1.802, 11.234], [3.342, 8.028, 7.537], [1.396, 0.926, 5.183], [5.08, 5.308, 6.478], [2.14, 2.087, 13.418], [6.588, 8.075, 12.577], [7.493, 1.018, 7.574], [2.194, 3.208, 12.234], [8.699, 2.419, 15.528], [1.676, 6.366, 6.077], [5.083, 6.972, 9.978], [7.89, 0.009, 13.459], [9.913, 3.162, 9.463], [4.261, 6.503, 5.68], [3.703, 9.315, 9.695], [0.874, 7.272, 11.243], [0.707, 5.04, 6.427], [0.03, 0.467, 12.427], [0.707, 1.94, 7.455], [0.342, 4.132, 16.612], [5.08, 1.998, 7.524], [7.465, 0.759, 12.09], [9.048, 4.693, 21.278], [4.891, 2.094, 18.568], [7.635, 0.585, 17.27], [3.796, 2.106, 22.384], [7.296, 2.107, 22.386], [5.151, 0.392, 16.51], [5.545, 6.055, 22.759], [3.247, 7.224, 18.962], [2.07, 4.513, 19.178], [5.842, 10.196, 19.124], [3.979, 5.899, 17.708], [7.337, 3.834, 15.71], [0.292, 8.829, 21.002], [9.049, 3.251, 22.808], [3.796, 8.829, 20.999], [9.263, 2.104, 18.498], [5.432, 2.441, 12.159], [3.8, 6.107, 20.8], [7.171, 3.44, 17.646], [7.906, 8.928, 13.002], [7.29, 8.828, 21.001], [9.04, 9.941, 21.285], [7.294, 6.109, 20.8], [9.041, 0.807, 22.758], [1.397, 2.13, 18.403], [3.84, 3.926, 18.383], [5.544, 9.945, 21.288], [7.3, 3.578, 20.992], [2.045, 3.248, 22.802], [0.173, 3.704, 18.628], [4.335, 4.668, 13.401], [7.27, 5.619, 18.531], [8.65, 7.262, 18.264], [0.296, 6.109, 20.799], [5.548, 4.695, 21.277], [5.544, 0.81, 22.765], [0.293, 7.352, 22.388], [8.961, 9.994, 19.266], [3.794, 7.353, 22.388], [6.658, 5.726, 16.486], [9.04, 8.497, 22.813], [5.581, 4.66, 19.243], [8.141, 5.367, 12.923], [3.676, 7.062, 15.363], [7.451, 8.92, 18.356], [0.294, 2.106, 22.382], [2.044, 6.053, 22.755], [3.798, 3.577, 20.99], [2.044, 0.806, 22.755], [0.292, 0.858, 20.799], [8.976, 5.005, 14.786], [6.927, 1.688, 18.786], [7.29, 7.353, 22.389], [0.015, 9.28, 17.327], [0.249, 0.284, 18.49], [2.044, 9.94, 21.283], [4.054, 6.609, 13.582], [5.271, 7.324, 16.594], [2.115, 10.063, 19.164], [3.999, 8.622, 17.741], [1.433, 7.141, 18.606], [10.435, 1.129, 16.48], [3.802, 0.858, 20.801], [2.044, 8.496, 22.811], [3.898, 0.134, 18.201], [2.748, 0.768, 16.583], [7.291, 0.859, 20.802], [0.296, 3.578, 20.988], [5.541, 8.5, 22.817], [2.048, 4.692, 21.277], [9.044, 6.055, 22.757], [5.547, 3.253, 22.803], [3.88, 4.516, 10.454], [1.019, 2.347, 14.578], [4.204, 1.758, 15.783], [9.609, 6.903, 12.771], [10.431, 7.543, 17.661], [1.573, 2.232, 16.49], [6.576, 10.406, 16.1], [9.038, 4.755, 19.176], [6.108, 7.338, 18.591], [9.196, 6.914, 9.101], [1.062, 5.227, 14.103], [6.677, 8.808, 16.498], [3.251, 3.274, 16.572], [10.0, 1.621, 15.034], [1.591, 0.689, 12.758], [5.604, 2.883, 15.118], [0.524, 5.615, 12.44], [8.943, 1.602, 16.936]]}, "structure_after_r2SCAN": {"cell_angstrom": [10.5, 10.5, 28.0], "elements": "O O Si O O O O O O Si Si O Si Si Si O O O Si O O O Si O O O Si Si O O Si O O O Si O Si O O Si O O O O O Si O Si O Si Si O O Si Si Si O O O O O Si O O O O Si Si O O O O Hf O O Hf Hf O O Hf O O O Hf O O O O O O O O O Hf O O O Hf Hf O O Hf O Hf O O Hf O Hf O Hf O O O Hf O Hf Hf O O O O O Hf Hf O Hf Hf Hf Hf O O O O O O Hf O O O O Hf O O O O Ga O Ga Ga Be O O Be O O O Be O O Ga Be", "tags": "011110111000001011111011111000010110111000100010011000110110111011010101211221211111222112112222112221111222212121111222221121121111112211222222111111111111111111", "positions_angstrom": [[4.499, 5.243, 8.007], [2.024, 2.727, 9.665], [5.079, 3.405, 13.505], [5.623, 8.984, 11.533], [2.68, 6.548, 9.34], [5.368, 9.921, 7.837], [6.652, 4.17, 13.504], [9.915, 1.704, 11.523], [-0.143, 6.838, 16.013], [0.792, 3.009, 8.658], [7.914, 2.068, 6.383], [8.447, 5.785, 8.517], [2.76, 0.124, 5.643], [0.438, 2.083, 5.873], [9.812, 8.023, 11.507], [2.792, 8.955, 5.23], [0.183, 6.936, 8.73], [5.585, 7.64, 13.895], [1.198, 6.518, 9.824], [6.766, 0.424, 14.663], [10.185, 9.54, 11.868], [0.823, 3.657, 5.488], [4.362, 8.305, 10.745], [5.98, 1.163, 9.85], [9.351, 0.589, 13.785], [7.61, 2.984, 10.809], [2.423, 3.817, 10.786], [3.788, 9.513, 8.03], [1.086, 4.467, 7.939], [6.609, 2.054, 5.378], [2.963, 7.455, 6.06], [8.846, 7.862, 10.283], [4.731, 3.863, 5.753], [1.253, 5.039, 10.745], [4.099, 5.81, 9.432], [4.02, 1.155, 5.224], [-0.137, 5.394, 15.41], [3.409, 7.715, 11.927], [3.506, 2.152, 13.96], [8.201, 5.135, 7.06], [9.337, 1.757, 5.63], [6.716, 5.608, 6.491], [9.478, 4.33, 11.867], [8.079, 3.522, 7.087], [2.84, 0.066, 7.262], [6.01, 0.874, 8.253], [6.936, 6.698, 12.017], [5.057, 2.26, 5.911], [9.622, 5.495, 6.289], [9.222, 3.007, 10.891], [6.494, 1.848, 11.229], [3.342, 8.028, 7.537], [1.396, 0.926, 5.183], [5.08, 5.308, 6.478], [1.978, 2.15, 13.437], [6.482, 8.127, 12.619], [7.493, 1.018, 7.574], [2.048, 3.246, 12.225], [8.486, 2.556, 15.501], [1.676, 6.366, 6.077], [5.032, 6.997, 9.977], [7.726, 0.088, 13.504], [9.9, 3.153, 9.452], [4.261, 6.503, 5.68], [3.666, 9.342, 9.68], [0.829, 7.314, 11.23], [0.707, 5.04, 6.427], [-0.111, 0.491, 12.475], [0.707, 1.94, 7.455], [0.123, 4.267, 16.605], [5.08, 1.998, 7.524], [7.335, 0.808, 12.109], [8.779, 4.834, 21.261], [4.639, 2.259, 18.574], [7.414, 0.724, 17.257], [3.528, 2.247, 22.367], [7.028, 2.248, 22.369], [4.947, 0.569, 16.535], [5.276, 6.196, 22.742], [2.965, 7.424, 18.966], [1.804, 4.643, 19.162], [5.59, 10.343, 19.102], [3.716, 6.078, 17.74], [7.13, 3.982, 15.703], [0.024, 8.971, 20.985], [8.78, 3.392, 22.791], [3.527, 8.97, 20.982], [9.008, 2.238, 18.493], [5.312, 2.507, 12.126], [3.531, 6.248, 20.783], [6.928, 3.558, 17.614], [7.762, 8.998, 13.104], [7.022, 8.969, 20.984], [8.772, 10.083, 21.268], [7.025, 6.25, 20.783], [8.773, 0.948, 22.741], [1.155, 2.255, 18.398], [3.587, 4.098, 18.382], [5.275, 10.086, 21.271], [7.032, 3.72, 20.975], [1.776, 3.389, 22.785], [-0.084, 3.824, 18.638], [4.177, 4.744, 13.344], [7.018, 5.762, 18.527], [8.404, 7.393, 18.205], [0.028, 6.25, 20.782], [5.28, 4.836, 21.26], [5.276, 0.951, 22.748], [0.024, 7.493, 22.371], [8.705, 10.128, 19.252], [3.526, 7.494, 22.371], [6.414, 5.862, 16.48], [8.771, 8.638, 22.796], [5.334, 4.804, 19.225], [8.044, 5.388, 12.884], [3.468, 7.186, 15.338], [7.215, 9.056, 18.332], [0.026, 2.247, 22.365], [1.775, 6.194, 22.738], [3.53, 3.718, 20.973], [1.776, 0.948, 22.738], [0.023, 0.999, 20.782], [8.796, 5.138, 14.773], [6.676, 1.82, 18.772], [7.022, 7.494, 22.372], [-0.271, 9.42, 17.286], [-0.006, 0.402, 18.47], [1.775, 10.081, 21.266], [3.878, 6.684, 13.584], [5.028, 7.465, 16.604], [1.858, 10.178, 19.141], [3.76, 8.78, 17.731], [1.16, 7.291, 18.591], [10.208, 1.28, 16.483], [3.533, 0.999, 20.784], [1.775, 8.637, 22.794], [3.651, 0.29, 18.203], [2.532, 0.917, 16.569], [7.023, 1.0, 20.785], [0.028, 3.719, 20.971], [5.273, 8.641, 22.8], [1.779, 4.833, 21.26], [8.776, 6.196, 22.74], [5.278, 3.394, 22.786], [3.828, 4.535, 10.453], [0.835, 2.452, 14.562], [4.0, 1.923, 15.8], [9.527, 6.909, 12.717], [10.182, 7.677, 17.608], [1.355, 2.374, 16.495], [6.356, 10.554, 16.104], [8.782, 4.889, 19.151], [5.875, 7.49, 18.587], [9.176, 6.946, 9.082], [0.904, 5.29, 14.109], [6.424, 8.953, 16.485], [3.031, 3.432, 16.563], [9.797, 1.749, 15.041], [1.446, 0.733, 12.81], [5.416, 3.027, 15.102], [0.422, 5.603, 12.417], [8.705, 1.747, 16.926]]}, "run_times": ["melt and quench of 2 cells with the learned potential PET-MAD, 64 runs (162 atoms): 2,162 to 5,181 s each on 4 vCPUs (AMD EPYC, Intel Xeon).", "r²SCAN relaxation, 127 runs (162 atoms): 99 to 544 s each on 16 vCPUs (AMD EPYC, Intel Xeon).", "HSE06 single point, 4 runs (162 atoms): 390 to 727 s each on 16 vCPUs (AMD EPYC, Intel Xeon)."]}